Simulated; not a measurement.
{"formula": "Y3Co2", "space_group": "Pnnm", "property": "surface energy and work function", "of": {"face": "(1 1 0)", "termination": "Y, with Y at 0.63 Å beneath it as cut"}, "method": {"name": "r²SCAN on a slab", "program": "dft", "known_error": "In our r²SCAN tests on four faces of Fe and Ni, work functions were 0.25 to 1.0 eV too low, and Fe's mean surface energy matched measurement; other magnets' are untested."}, "notes": ["The slab was started in the crystal's magnetic order, and no other was tried at the face.", "The surface stress is rough: in our test on one face of a metal, it went from 0.8 to 1.9 N/m with the mesh and the thickness.", "The moments are sizes, for each element's outermost atoms, however deep those lie. Each is within a sphere whose radius is about 0.4 of its atom's shortest bond, so a change in that bond at the face changes the value by that alone.", "The cut isn't flat, but goes round some atoms.", "The cut breaks 25.8 Y–Y (3.50 to 3.74 Å) and 6.4 Y–Co (3.09 to 3.18 Å) bonds per nm², for the two new faces together.", "The slab is bare and stoichiometric. A learned potential (PET-OMat) chose its cut and starting positions, from which r²SCAN relaxed it. A reconstruction may have been missed, and no other thickness was tried.", "The remaining notes are on the crystal's structure and ground state.", "r²SCAN puts the magnetic metals Cr, Fe and Co too low in energy beside many of their compounds, so one that has been made can seem unstable, most of all where that element is among its competing phases.", "r²SCAN can give a metal moments that are too large, or that the real one lacks, and can choose the wrong order."], "caution": "The crystal's structure or ground state is in some doubt; see the notes after the results.", "values": {"surface_energy_J_per_m2": 0.88, "work_function_eV": 2.79, "tensile_surface_stress_averaged_over_directions_N_per_m": 1.1, "outer_atoms_move_out_from_slab_middle_A": {"Y": -0.05}, "moment_within_spheres_of_topmost_atoms_μB": {"Co": 1.08}, "their_moment_within_spheres_in_the_crystal_μB": {"Co": 1.31}}, "structure": {"cell": {"a": 9.495, "b": 12.102, "c": 4.039}, "sites": [["Y", "4g", 0.0685, 0.1387, 0], ["Y", "4g", 0.1302, 0.6149, 0], ["Y", "4g", 0.3088, 0.8777, 0], ["Co", "4g", 0.3483, 0.2779, 0], ["Co", "4g", 0.3911, 0.4619, 0]], "relaxed_in": "r²SCAN", "starting_structure": "a measured one from the Crystallography Open Database", "slab": {"atoms": 80, "thickness_A": 14.9, "surface_cell": {"a": 8.08, "b": 15.89, "gamma": 104.6}}}, "ground_state": {"method": "r²SCAN", "program": "dft", "energy_above_hull_meV_per_atom": 51, "magnetic_order": "ferrimagnetic", "kind_of_order_is_decided_in_this_method": false}, "notes_on_the_results": {"notes": ["The remaining notes are on the crystal's structure and ground state.", "The magnetic order is undecided, since the lowest states are too close to rank with confidence.", "In its magnetic order, a distortion shifts atoms by up to 0.04 Å, which is averaged out in the structure that is given."]}, "run_times": {"this_property": ["The learned potential PET-OMat, first guess at the structure, which DFT may not use (40 atoms): 12 s on 4 vCPUs (AMD EPYC).", "The learned potential PET-OMat, screening and relaxations of candidate slabs, 4 runs: from 10 s (at most 104 atoms) to 2.3 min (at most 96 atoms, 4 faces) on 16 vCPUs, summing to 4.9 min.", "r²SCAN relaxation in a fixed cell, 3 runs (spin-polarised, cell with vacuum): from 5.0 min (40 atoms, 20 k-points, 10 steps) to 12 min (80 atoms, 15 k-points, 8 steps) on 16 vCPUs (AMD EPYC), summing to 23 min.", "r²SCAN relaxation in a fixed cell (80 atoms, 15 k-points, spin-polarised, cell with vacuum, 8 steps): 53 min on 32 vCPUs (Intel Xeon).", "r²SCAN single point, 6 runs (spin-polarised): from 3.6 min (40 atoms, 245 k-points) to 16 min (80 atoms, 28 k-points, cell with vacuum) on 16 vCPUs, summing to 62 min.", "r²SCAN single point (80 atoms, 35 k-points, spin-polarised, cell with vacuum): 17 min on 32 vCPUs (Intel Xeon).", "Together these used 61 vCPU-hours.", "These runs were for 4 cuts of its faces together."]}}